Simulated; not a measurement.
{"material": "amorphous Hf₇₆Ti₁₃La₁₁ oxide", "family": "amorphous high-κ oxides", "design": {"base": "Hf", "second": "Ti", "second_percent": 13, "third": "La", "third_percent": 11, "fourth": null, "fourth_percent": 0, "nitrogen": 0}, "nominal_atomic_percent": {"Hf": 25.81, "La": 3.74, "O": 66.04, "Ti": 4.41}, "method": "One cell of this glass, which learned potentials quenched from the melt and DFT then relaxed. One cell's values scatter about the glass's. Springs kept the hot anions from pairing. So fast a quench leaves more disorder than a real glass has, and the composition may really crystallise or unmix. VASP then calculated the cells in r²SCAN+rVV10 at one k-point, without spin. A learned potential proposes how the ions follow a strain or a field, and directions in which it slides are pinned. That can leave one cell's modulus a fifth too high. The moduli are Voigt's averages, an upper bound. Neighbours are counted within 1.32 times the cation's usual distance to its three nearest anions, and their means are over the cations. The mean bond length averages each kind of bond's median. The formation energy is from the elements' crystals and molecules, with no correction. The electrons' responses are plain r²SCAN's. The spectrum is of independent electrons on a finer mesh, with the empty bands raised by HSE06's shift. Tauc's line is fitted where α is 30,000 to 200,000 per cm, and no gap is given where it ends well below the cells' lowest transitions. The index is at 633 nm, from ε∞ in a finite field, with that spectrum's dispersion.", "check_against_measurements": {"summary": "Against measurements on dense films and bulk glasses of oxides and oxynitrides, this method's mean error, and its root-mean-square error in a change, were: density 1% low and 5% (45 cases); Young's modulus 18% low and 21% (29 cases); index 1% high and 3% (34 cases); dielectric constant κ 3% low and 37% (76 cases); Tauc gap 13% low and 23% (31 cases, and 1 with no value). Over amorphous materials of all sorts, they were 1% high and 2% for 50 bond lengths, and 1% high and 13% for 53 coordination numbers. No formation energy or thermal conductivity was compared.", "properties": {"density": {"bar": "met", "least_change_taken_as_resolved": "12%"}, "Young's modulus": {"bar": "missed, with an error in a change of 21% (23% among films), against a bar of 11% and 64% for predicting no change", "least_change_taken_as_resolved": "26%"}, "refractive index": {"bar": "missed, with an error in a change of 4.1% among films, against a bar of 3.5% and 19% for predicting no change", "least_change_taken_as_resolved": "7%"}, "dielectric constant κ": {"bar": "missed, with an error in a change of 37% (45% among films), against a bar of 15% and 90% for predicting no change", "least_change_taken_as_resolved": "57%"}, "Tauc gap": {"bar": "missed, with an error in a change of 23%, against a bar of 9% and 39% for predicting no change", "least_change_taken_as_resolved": "26%"}, "mean bond length": {"bar": "missed, with an error in a change of 2.7% among films, against a bar of 2% and 22% for predicting no change", "least_change_taken_as_resolved": "4%"}, "mean coordination number": {"bar": "missed, with an error in a change of 13% (15% among films), against a bar of 10% and 69% for predicting no change", "least_change_taken_as_resolved": "17%"}}}, "atoms_in_the_cell": {"Hf": 26, "La": 4, "O": 66, "Ti": 4}, "density_g_per_cm3": 8.231, "youngs_modulus_gpa": 110.492, "mean_coordination": 6.353, "mean_bond_length_angstrom": 2.145, "formation_energy_ev_per_atom": -3.69, "static_dielectric_constant": 20.591, "refractive_index": 2.084, "tauc_gap_ev": 4.257, "bulk_modulus_gpa": 113.47, "shear_modulus_gpa": 41.299, "electronic_dielectric_constant": 4.209, "hse06_gap_between_levels_at_gamma_ev": 4.599, "failures": [], "structure_from_the_learned_potential": {"cubic_cell_side_angstrom": 10.946, "positions_angstrom": {"Hf": [[6.992, 10.841, 0.869], [5.981, 7.077, 6.437], [8.916, 6.882, 5.549], [0.858, 0.606, 4.834], [0.976, 4.183, 0.945], [8.841, 6.237, 2.182], [7.955, 10.225, 5.784], [4.708, 1.359, 5.898], [4.929, 8.197, 0.772], [3.608, 6.727, 4.115], [7.162, 6.176, 10.053], [0.541, 2.896, 8.3], [1.012, 7.351, 1.486], [3.002, 2.894, 3.295], [0.05, 10.626, 7.923], [6.577, 3.02, 0.273], [9.588, 9.63, 3.022], [9.33, 2.256, 6.083], [1.998, 9.406, 10.442], [4.196, 4.975, 1.16], [3.133, 9.779, 6.843], [9.223, 2.487, 2.861], [3.324, 4.437, 6.702], [0.805, 7.981, 5.098], [8.622, 9.242, 9.811], [0.633, 4.476, 4.869]], "La": [[0.07, 6.346, 8.868], [3.925, 1.762, 9.644], [6.398, 4.33, 4.156], [10.563, 0.647, 0.423]], "O": [[1.204, 4.12, 3.002], [6.457, 2.236, 9.139], [8.208, 0.399, 10.114], [1.933, 1.106, 3.101], [8.759, 7.259, 9.354], [4.326, 0.363, 7.683], [2.49, 3.188, 8.098], [7.466, 1.128, 6.673], [0.866, 9.764, 3.772], [4.62, 6.855, 2.242], [5.062, 6.429, 10.65], [4.822, 3.767, 10.511], [4.536, 8.275, 7.413], [10.644, 5.782, 1.068], [4.756, 2.194, 4.022], [8.055, 2.726, 4.617], [10.628, 4.001, 6.717], [2.06, 5.752, 5.538], [10.684, 7.232, 6.785], [9.266, 2.334, 8.202], [2.325, 5.788, 0.928], [10.438, 6.073, 4.454], [9.655, 8.738, 4.9], [3.845, 8.596, 9.943], [5.81, 10.583, 5.388], [7.66, 10.018, 3.736], [3.863, 4.776, 3.31], [7.844, 6.681, 3.833], [10.663, 2.545, 4.48], [3.041, 5.954, 8.232], [2.99, 8.689, 1.291], [2.87, 0.453, 5.575], [7.802, 1.694, 1.579], [4.882, 3.181, 6.648], [2.88, 3.241, 1.235], [3.831, 10.053, 3.356], [5.884, 9.55, 1.946], [7.463, 6.865, 0.928], [10.124, 0.585, 2.776], [10.136, 7.81, 2.383], [6.654, 9.151, 10.442], [5.946, 6.397, 8.358], [0.747, 9.521, 1.281], [1.775, 7.215, 3.356], [0.92, 9.818, 6.277], [4.691, 5.709, 5.635], [2.473, 0.213, 0.522], [8.561, 4.331, 2.608], [0.641, 1.163, 9.3], [5.544, 1.135, 0.331], [10.658, 9.667, 9.742], [7.781, 4.397, 10.362], [5.951, 4.095, 1.845], [0.504, 4.192, 9.824], [2.779, 8.256, 5.486], [8.849, 9.791, 1.008], [7.465, 5.662, 6.204], [1.996, 9.927, 8.482], [2.363, 3.223, 5.266], [5.298, 7.973, 4.578], [10.498, 2.786, 1.261], [7.544, 8.335, 6.376], [9.645, 0.34, 5.402], [1.177, 7.58, 10.361], [8.912, 10.186, 7.9], [0.398, 1.407, 6.777]], "Ti": [[5.523, 9.604, 3.818], [2.295, 10.329, 2.296], [4.249, 7.085, 8.876], [7.785, 1.316, 8.517]]}}, "structure_relaxed_by_dft": {"cubic_cell_side_angstrom": 10.914, "positions_angstrom": {"Hf": [[6.973, 10.781, 0.899], [5.955, 7.071, 6.426], [8.878, 6.876, 5.535], [0.849, 0.614, 4.809], [0.986, 4.175, 0.942], [8.835, 6.216, 2.201], [7.938, 10.193, 5.751], [4.702, 1.36, 5.881], [4.879, 8.18, 0.767], [3.602, 6.72, 4.093], [7.133, 6.131, 10.033], [0.587, 2.87, 8.274], [1.021, 7.336, 1.482], [3.0, 2.886, 3.274], [0.03, 10.602, 7.872], [6.574, 2.994, 0.278], [9.571, 9.603, 2.994], [9.308, 2.264, 6.091], [1.939, 9.397, 10.386], [4.202, 4.965, 1.152], [3.116, 9.759, 6.806], [9.205, 2.482, 2.871], [3.336, 4.432, 6.671], [0.799, 7.961, 5.064], [8.578, 9.19, 9.76], [0.642, 4.468, 4.859]], "La": [[0.057, 6.308, 8.831], [3.875, 1.736, 9.691], [6.35, 4.285, 4.181], [10.438, 0.677, 0.396]], "O": [[1.214, 4.104, 2.997], [6.445, 2.218, 9.126], [8.164, 0.362, 10.085], [1.929, 1.109, 3.081], [8.715, 7.212, 9.301], [4.299, 0.381, 7.664], [2.535, 3.158, 8.066], [7.432, 1.133, 6.649], [0.868, 9.728, 3.745], [4.593, 6.852, 2.239], [5.053, 6.415, 10.629], [4.828, 3.765, 10.471], [4.504, 8.257, 7.396], [10.617, 5.755, 1.076], [4.748, 2.15, 3.979], [8.031, 2.691, 4.615], [10.614, 3.996, 6.729], [2.058, 5.734, 5.536], [10.651, 7.211, 6.749], [9.27, 2.262, 8.204], [2.331, 5.776, 0.93], [10.38, 6.035, 4.423], [9.603, 8.74, 4.888], [3.797, 8.569, 9.916], [5.784, 10.553, 5.387], [7.636, 10.04, 3.697], [3.868, 4.758, 3.302], [7.815, 6.722, 3.82], [10.639, 2.545, 4.485], [3.02, 5.93, 8.204], [2.917, 8.647, 1.286], [2.862, 0.459, 5.542], [7.843, 1.672, 1.536], [4.935, 3.221, 6.527], [2.888, 3.221, 1.211], [3.789, 9.999, 3.345], [5.834, 9.507, 1.943], [7.473, 6.838, 0.924], [10.12, 0.593, 2.805], [10.141, 7.783, 2.408], [6.614, 9.118, 10.417], [5.926, 6.4, 8.343], [0.705, 9.538, 1.263], [1.764, 7.165, 3.353], [0.914, 9.795, 6.236], [4.674, 5.714, 5.614], [2.506, 0.209, 0.494], [8.53, 4.316, 2.626], [0.68, 1.146, 9.288], [5.538, 1.131, 0.367], [10.605, 9.636, 9.688], [7.786, 4.359, 10.326], [5.948, 4.082, 1.838], [0.545, 4.167, 9.797], [2.767, 8.231, 5.459], [8.818, 9.736, 1.004], [7.43, 5.643, 6.181], [1.966, 9.885, 8.429], [2.372, 3.214, 5.249], [5.282, 7.966, 4.574], [10.487, 2.78, 1.279], [7.513, 8.319, 6.368], [9.635, 0.35, 5.432], [1.141, 7.558, 10.327], [8.852, 10.143, 7.864], [0.433, 1.413, 6.755]], "Ti": [[5.487, 9.593, 3.813], [2.265, 10.312, 2.273], [4.222, 7.071, 8.855], [7.75, 1.282, 8.485]]}}, "run_times": ["melt and quench on the learned potential PET-MAD-S 1.6 (with VASP's single points, to correct its pressure), 6 runs (98 to 103 atoms): 4,919 to 9,970 s each on 4 vCPUs (AMD EPYC, Intel Xeon).", "r²SCAN+rVV10 relaxation in VASP, 6 runs (98 to 103 atoms): 814 to 2,380 s each on 16 vCPUs (AMD EPYC).", "r²SCAN response to a field in VASP, 4 runs (100 to 103 atoms): 2,932 to 3,840 s each on 16 vCPUs (AMD EPYC).", "r²SCAN+rVV10 force constants in VASP, 4 runs (100 to 103 atoms): 713 to 1,452 s each on 16 vCPUs (AMD EPYC, Intel Xeon).", "r²SCAN+rVV10 elastic constants in VASP, 6 runs (98 to 103 atoms): 1,096 to 3,545 s each on 16 vCPUs (AMD EPYC).", "HSE06 levels in VASP, 4 runs (100 to 103 atoms): 343 to 579 s each on 16 vCPUs (AMD EPYC).", "r²SCAN optical spectrum in VASP, 4 runs (100 to 103 atoms): 1,116 to 1,458 s each on 16 vCPUs (AMD EPYC)."]}